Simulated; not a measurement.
{"series": "A free film of polar orthorhombic (Pca2₁) Hf0.5Zr0.5O2 with (111) faces, 2 layers of cations thick, bare", "what_changes": "the strain", "about": "These values are gathered from the members' own records, and the series may have further members that aren't given here. A pair of members is compared in the methods that have both. The methods disagree on it if two put it in opposite orders, each by more than any stated margin, and it's otherwise too close to tell if one is within that margin. Signs are counted likewise. A percentage is null where the mean size is within the margin. Agreement between methods doesn't show that they're right.", "quantities": [{"quantity": "the film's energy over the compound's usual crystal, in meV per cation", "methods_and_checks": ["Single points, in VASP unless another code is named, on r²SCAN+rVV10 structures that the learned potential PET-MAD searched, at 0 K with static nuclei. One-shot HSE06 is HSE06's energy and levels on r²SCAN+rVV10's orbitals, without self-consistency. r²SCAN+rVV10's bare surface energies, as means over Wulff shapes, against 17 measured on oxides, nearly all by calorimetry on powders: 28% off on average (our mark is 25%), and 7 are too large in size; the changes between them are 79% off (mark 50%), and 37 of 49 go the right way. This missed our marks. The measurements disagree too: monoclinic ZrO2 has 3.45 J/m² by its heat of solution (Radha et al., 2009), and 1.93 by that of adsorbing water (Drazin and Castro, 2015). r²SCAN+rVV10's shifts of the outer atoms, against 18 from diffraction on TiO2, Al2O3, MgO and ZnO: 64% off on average (our mark is 40%), and 12 are too large in size; 16 of 18 have the right sign. This missed our marks. A search with twice the effort, from another seed, found a lower form, by over 0.02 J/m², in 0 of 40 bare films that keep their phase. The largest gain was 0.00 J/m², or 0% of their mean surface energy. The records give the forms so found, but a film with no such start may have missed as much."], "members": [{"member": "at its crystal's own lattice", "note": "Its faces have over 11 μC/cm² of uncancelled charge. Its polar shift is only rough, and can be off by up to 40% of the crystal's. It's taken from its middle cations' bonded anions alone, as the film is too thin or too rearranged for their whole cages.", "r²SCAN+rVV10": 1122.2, "r²SCAN": 975.3, "PBEsol": 931.1, "LDA": 1087.5, "one-shot HSE06": 907.9, "HSE06": 906.2}, {"member": "with its lattice free", "note": "It has left its phase, as it was cut.", "r²SCAN+rVV10": 844.0, "r²SCAN": 730.0, "PBEsol": 668.7, "LDA": 755.4, "one-shot HSE06": 657.4, "HSE06": 656.5}], "agreement": {"margin": 7.0, "all methods": {"on_each_member's_sign": {"agree": 2, "disagree": 0}, "on_each_pair's_order": {"agree": 1, "disagree": 0}}, "r²SCAN against r²SCAN+rVV10": {"on_each_member's_sign": {"agree": 2, "disagree": 0}, "on_each_pair's_order": {"agree": 1, "disagree": 0}, "mean_difference": -130.0, "mean_absolute_difference_as_percent_of_the_mean_size": 13.3, "mean_absolute_difference_in_changes_between_members_as_percent_of_their_mean_size": 11.8}, "PBEsol against r²SCAN+rVV10": {"on_each_member's_sign": {"agree": 2, "disagree": 0}, "on_each_pair's_order": {"agree": 1, "disagree": 0}, "mean_difference": -183.0, "mean_absolute_difference_as_percent_of_the_mean_size": 18.6, "mean_absolute_difference_in_changes_between_members_as_percent_of_their_mean_size": 5.7}, "LDA against r²SCAN+rVV10": {"on_each_member's_sign": {"agree": 2, "disagree": 0}, "on_each_pair's_order": {"agree": 1, "disagree": 0}, "mean_difference": -61.7, "mean_absolute_difference_as_percent_of_the_mean_size": 6.3, "mean_absolute_difference_in_changes_between_members_as_percent_of_their_mean_size": 19.4}, "one-shot HSE06 against r²SCAN+rVV10": {"on_each_member's_sign": {"agree": 2, "disagree": 0}, "on_each_pair's_order": {"agree": 1, "disagree": 0}, "mean_difference": -200.0, "mean_absolute_difference_as_percent_of_the_mean_size": 20.4, "mean_absolute_difference_in_changes_between_members_as_percent_of_their_mean_size": 10.0}, "HSE06 against r²SCAN+rVV10": {"on_each_member's_sign": {"agree": 2, "disagree": 0}, "on_each_pair's_order": {"agree": 1, "disagree": 0}, "mean_difference": -202.0, "mean_absolute_difference_as_percent_of_the_mean_size": 20.5, "mean_absolute_difference_in_changes_between_members_as_percent_of_their_mean_size": 10.2}}}, {"quantity": "the film's gap, in eV", "methods_and_checks": ["Single points, in VASP unless another code is named, on r²SCAN+rVV10 structures that the learned potential PET-MAD searched, at 0 K with static nuclei. One-shot HSE06 is HSE06's energy and levels on r²SCAN+rVV10's orbitals, without self-consistency. The crystals' ionisation energies in HSE06, one-shot or self-consistent, against 9 from photoemission on oxides and GaN: 7% off on average (our mark is 10%), and 3 are too large in size; the changes between them are 71% off (mark 50%), and 24 of 27 go the right way. This missed our marks. A search with twice the effort, from another seed, found a lower form, by over 0.02 J/m², in 0 of 40 bare films that keep their phase. The largest gain was 0.00 J/m², or 0% of their mean surface energy. The records give the forms so found, but a film with no such start may have missed as much. One-shot gaps are wider than self-consistent ones by 10% in TiO2, 32% in CeO2, and within 5% of them in our other compounds that had both."], "members": [{"member": "at its crystal's own lattice", "note": "Its faces have over 11 μC/cm² of uncancelled charge. Its polar shift is only rough, and can be off by up to 40% of the crystal's. It's taken from its middle cations' bonded anions alone, as the film is too thin or too rearranged for their whole cages.", "r²SCAN+rVV10": 3.99, "one-shot HSE06": 5.2, "HSE06": 5.06}, {"member": "with its lattice free", "note": "It has left its phase, as it was cut.", "r²SCAN+rVV10": 4.73, "one-shot HSE06": 5.96, "HSE06": 5.85}], "agreement": {"margin": 0.05, "all methods": {"on_each_member's_sign": {"agree": 2, "disagree": 0}, "on_each_pair's_order": {"agree": 1, "disagree": 0}}, "one-shot HSE06 against r²SCAN+rVV10": {"on_each_member's_sign": {"agree": 2, "disagree": 0}, "on_each_pair's_order": {"agree": 1, "disagree": 0}, "mean_difference": 1.22, "mean_absolute_difference_as_percent_of_the_mean_size": 28.0, "mean_absolute_difference_in_changes_between_members_as_percent_of_their_mean_size": 2.7}, "HSE06 against r²SCAN+rVV10": {"on_each_member's_sign": {"agree": 2, "disagree": 0}, "on_each_pair's_order": {"agree": 1, "disagree": 0}, "mean_difference": 1.09, "mean_absolute_difference_as_percent_of_the_mean_size": 25.1, "mean_absolute_difference_in_changes_between_members_as_percent_of_their_mean_size": 6.8}}}, {"quantity": "the vacuum's level beside the polarisation's negative face, over that beside its positive one, in eV", "methods_and_checks": ["Single points, in VASP unless another code is named, on r²SCAN+rVV10 structures that the learned potential PET-MAD searched, at 0 K with static nuclei. One-shot HSE06 is HSE06's energy and levels on r²SCAN+rVV10's orbitals, without self-consistency. It hasn't been checked against measurements. A search with twice the effort, from another seed, found a lower form, by over 0.02 J/m², in 0 of 40 bare films that keep their phase. The largest gain was 0.00 J/m², or 0% of their mean surface energy. The records give the forms so found, but a film with no such start may have missed as much."], "members": [{"member": "at its crystal's own lattice", "note": "Its faces have over 11 μC/cm² of uncancelled charge. Its polar shift is only rough, and can be off by up to 40% of the crystal's. It's taken from its middle cations' bonded anions alone, as the film is too thin or too rearranged for their whole cages.", "r²SCAN+rVV10": 0.76, "r²SCAN": 0.76, "PBEsol": 0.7, "LDA": 0.7}, {"member": "with its lattice free", "note": "It has left its phase, as it was cut.", "r²SCAN+rVV10": 0.39, "r²SCAN": 0.39, "PBEsol": 0.38, "LDA": 0.38}], "agreement": {"margin": 0.05, "all methods": {"on_each_member's_sign": {"agree": 2, "disagree": 0}, "on_each_pair's_order": {"agree": 1, "disagree": 0}}, "r²SCAN against r²SCAN+rVV10": {"on_each_member's_sign": {"agree": 2, "disagree": 0}, "on_each_pair's_order": {"agree": 1, "disagree": 0}, "mean_difference": 0.0, "mean_absolute_difference_as_percent_of_the_mean_size": 0.0, "mean_absolute_difference_in_changes_between_members_as_percent_of_their_mean_size": 0.0}, "PBEsol against r²SCAN+rVV10": {"on_each_member's_sign": {"agree": 2, "disagree": 0}, "on_each_pair's_order": {"agree": 1, "disagree": 0}, "mean_difference": -0.035, "mean_absolute_difference_as_percent_of_the_mean_size": 6.1, "mean_absolute_difference_in_changes_between_members_as_percent_of_their_mean_size": 13.5}, "LDA against r²SCAN+rVV10": {"on_each_member's_sign": {"agree": 2, "disagree": 0}, "on_each_pair's_order": {"agree": 1, "disagree": 0}, "mean_difference": -0.035, "mean_absolute_difference_as_percent_of_the_mean_size": 6.1, "mean_absolute_difference_in_changes_between_members_as_percent_of_their_mean_size": 13.5}}}]}